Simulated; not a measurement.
{"formula": "La2MgRh4Sb3", "space_group": "P-4m2", "property": "magnetic ground state among collinear orders", "method": {"name": "r²SCAN", "program": "dft", "known_error": "On metals with no moment on V to Ni or in an f shell in our tests, it told rightly whether a magnet has a net moment or is an antiferromagnet in 4 of 7, gave moments to 7 of 18 that have no magnetic order, and made weak magnets' moments several times too large. Its competing phases and elements may have used any of our builds. Put on one zero, their energies agreed within 0.13 meV per atom in nine of ten, but about one magnetic run in fifty ended in another state."}, "notes": ["The values leave out spin–orbit coupling."], "structure": {"cell": {"a": 4.395, "c": 10.98}, "sites": [["La", "2g", 0, 0.5, 0.249], ["Mg", "1a", 0, 0, 0], ["Rh", "1c", 0.5, 0.5, 0.5], ["Rh", "1d", 0, 0, 0.5], ["Rh", "2g", 0, 0.5, 0.8662], ["Sb", "1b", 0.5, 0.5, 0], ["Sb", "2g", 0, 0.5, 0.6325]], "relaxed_in": "r²SCAN", "starting_structure": "a calculated one from the Alexandria database"}, "values": {"magnetic_order": "none", "kind_of_order_is_decided_in_this_method": true, "net_moment_μB_per_formula_unit": 0.0}, "ground_state": {"method": "r²SCAN", "program": "dft", "energy_above_hull_meV_per_atom": 4}, "notes_on_the_results": {"notes": ["No lower state came from starting with parallel or opposed spins."]}}